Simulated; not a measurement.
{"formula": "Sc3PuS4", "space_group": "R-3m", "property": "orbital make-up of the electronic states", "method": {"name": "r²SCAN, with Löwdin's projections of the states", "program": "our DFT code", "known_error": "In our tests on 61 crystals, our DFT code and VASP agreed within 0.05 eV on a centre and 1 point on a share nine times in ten, but another choice of orbitals often changes a share by 10 to 60% of itself, and typically moves a centre by 0.1 eV, or by 0.3 for an early metal's d and 0.7 for a metal's p."}, "notes": ["Our DFT code projects the states on free atoms' orbitals, made orthogonal by Löwdin's method, and our own script averages over energy, so counts and shares are approximate.", "A shell's centre is the mean energy of the middle 80% of its filled states, over all its element's atoms, and its marks are the means around their 10% and 90% points. Its count includes its share of the bonds, so a formally empty shell has one too.", "Energies are from the Fermi level, and states are counted down to −12 eV, or −17 for Sc 3d, Pu 6d and S 3p. A shell may have gaps between its marks, so its centre is a mean and needn't be a level. Weight in a distant band can pull a mark far out, and the centre too.", "In reality the 5f states of Pu are much changed by spin–orbit coupling and by correlation, which are left out, so their figures are only a rough guide.", "Densities of states are of both spins, and are converged to about 5%, except beside narrow peaks and in dips. Those at the Fermi level are averaged over about 0.1 eV, so beside a steep edge they take in its tail.", "The rest of the states lies in shells that aren't named, such as most elements' outer s, or in no orbital, as between the atoms. Most metals' empty p shells aren't projected on, so their neighbours' counts and shares take in part of that weight.", "The d shells of Sc and Pu are wide enough to take in part of the neighbours' states, so their weight in the filled states and at the Fermi level can be too high.", "The remaining notes are on the crystal's structure and ground state.", "A partly filled 5f shell has several states in r²SCAN, and a calculation can end in one that is up to 0.1 eV per atom above the lowest, with another gap and another ranking of the magnetic orders. In our tests, r²SCAN's volumes for metals with moments on plutonium ran from 6% too small to 10% too large.", "The ground state's moments on plutonium are the spins alone, without the orbital moments that spin–orbit coupling brings. The real moments on plutonium, and their order, may be quite different, and in many such metals they vanish.", "DFT can miss strong correlation in the 5f bands of plutonium, so the real states at the Fermi level may be quite different.", "r²SCAN can give a metal moments that are too large, or that the real one lacks, and can choose the wrong order."], "structure": {"cell": {"a": 3.722, "c": 37.61}, "sites": [["Sc", "3a", 0, 0, 0], ["Sc", "6c", 0, 0, 0.2536], ["Pu", "3b", 0, 0, 0.5], ["S", "6c", 0, 0, 0.1185], ["S", "6c", 0, 0, 0.373]], "relaxed_in": "r²SCAN", "starting_structure": "a calculated one from the Alexandria database"}, "values": {"filled_shells": {"Sc 3d": {"electrons_per_atom": 1.9, "centre_eV": -3.62, "lower_mark_eV": null, "upper_mark_eV": -0.2}, "Pu 6d": {"electrons_per_atom": 2.2, "centre_eV": null, "lower_mark_eV": null, "upper_mark_eV": -0.7}, "Pu 5f": {"electrons_per_atom": 5.5, "centre_eV": -1.09, "lower_mark_eV": -2.2, "upper_mark_eV": -0.4}, "S 3p": {"electrons_per_atom": 4.6, "centre_eV": -5.41, "lower_mark_eV": -6.8, "upper_mark_eV": -4.3}}, "states_at_the_fermi_level_per_eV_per_atom": 0.7, "mean_states_per_eV_per_atom_in_ranges_from_the_fermi_level": {"−1.5 to 0 eV": 0.65, "−0.3 to 0 eV": 0.56, "0 to 0.3 eV": 0.81, "0 to 1.5 eV": 0.93}, "shares_at_the_fermi_level_percent": {"Sc 3d": 44, "Pu 5f": 44, "S 3p": 5, "Pu 6d": 4, "the rest": 4}, "states_at_the_fermi_level_per_eV_per_atom_of_its_element": {"Sc 3d": 0.82, "Pu 6d": 0.22, "Pu 5f": 2.44, "S 3p": 0.064}}, "ground_state": {"method": "r²SCAN", "program": "our DFT code", "energy_above_hull_meV_per_atom": 13, "magnetic_order": "ferromagnetic"}, "notes_on_the_results": {"notes": ["Part of Pu 6d lies far down, among the s bands, which pull its lower mark down to −14.5 eV, and can pull its centre too, which comes out at −5.07 eV, so neither is given as a value.", "Part of Sc 3d lies far down, among the s bands, which pull its lower mark down to −9.8 eV, so that isn't given as a value.", "Within 1.5 eV of the Fermi level the density of states, per eV and atom and averaged over about 0.1 eV, is highest (1.38) at the upper end of that range. Within 1.5 eV of the Fermi level it is lowest (0.38) at −0.35 eV."]}, "run_times": {"this_property": ["Our DFT code, r²SCAN single point with density of states (8 atoms, 11×11×11 k-mesh, 20×20×20 k-mesh for the density of states, spin-polarised): 2.2 min on 16 vCPUs (Intel Xeon)."]}}